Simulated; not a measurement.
{"formula": "Bi4O3(BO3)2", "space_group": "P2_1/c", "property": "the electronic and static permittivities, Born charges and optical vibrations at Γ", "method": {"name": "the dielectric response, starting from the crystal as relaxed in RPBE", "program": "our DFT code", "run_in": "RPBE", "as_run": ["Our DFT code calculated the response to a field and the vibrations at Γ by perturbation theory in RPBE, for the relaxed crystal."], "by_quantity": ["birefringence: RPBE, of the electrons alone, at long wavelengths; in size", "refractive index: RPBE, of the electrons alone, at long wavelengths"], "in_general": "Perturbation theory gives the electronic permittivity and, except in most magnets, the Born charges. Where it can't take the ground state's functional, another stands in. Harmonic vibrations give the ions' part. Against measurements, r²SCAN's electronic permittivity was typically 5% off (HSE06's 2%), at worst 31% high or 66% low, and the top frequency 3%. Across 120 crystals, r²SCAN's static permittivity was typically 4% off below 20, and 21% above. Our DFT code gives the electrons' response and force constants. A repeat uses VASP. Our own scripts take slopes where runs give only forces or Berry phases, impose symmetry and sum rules, find the modes, and apply Gonze and Lee's formulas."}, "notes": ["Our DFT code calculated the response to a field and the vibrations at Γ by perturbation theory in RPBE, for the relaxed crystal."], "caution": "Some of these results are doubtful; see the notes after them.", "values": {"electronic_permittivity": 4.85, "static_permittivity": null, "refractive_index": 2.202, "birefringence": 0.058, "lowest_optical_vibration_at_Γ_in_cm⁻¹": 23, "highest_vibration_at_Γ_without_the_longitudinal_shift_in_cm⁻¹": 1292, "highest_vibration_at_Γ_with_the_longitudinal_shift_in_cm⁻¹": 1296}, "structure": {"cell": {"a": 11.561, "b": 6.937, "c": 11.616, "beta": 90.28}, "sites": [["Bi", "4e", 0.0245, 0.0783, 0.1497], ["Bi", "4e", 0.1501, 0.5896, 0.0188], ["Bi", "4e", 0.3021, 0.0628, 0.9666], ["Bi", "4e", 0.5042, 0.0096, 0.3531], ["B", "4e", 0.2583, 0.2549, 0.7603], ["B", "4e", 0.2656, 0.71, 0.2371], ["O", "4e", -0.0119, 0.6267, 0.9134], ["O", "4e", 0.114, 0.576, 0.4994], ["O", "4e", 0.1482, 0.6879, 0.2076], ["O", "4e", 0.1865, 0.2456, 0.8578], ["O", "4e", 0.2181, 0.1741, 0.1569], ["O", "4e", 0.3021, 0.7695, 0.8497], ["O", "4e", 0.3434, 0.7918, 0.6434], ["O", "4e", 0.3701, 0.1853, 0.7771], ["O", "4e", 0.4268, 0.1594, 0.5057]], "relaxed_in": "RPBE", "starting_structure": "a measured one from the Crystallography Open Database"}, "notes_on_the_results": {"notes": ["Electronic permittivity ε∞, with the ions held: 4.69 along b, and from 4.91 to 4.94 in the plane of a and c, with a mean of 4.85. Well below the gap and above the vibrations, the mean gives a refractive index of 2.202, and the birefringence is 0.058.", "Born charges in e, as means over directions, with their range over an element's sites: Bi +3.99 to +4.37, B +2.11, O −2.58 to −2.01.", "The static permittivity is too unsure to count as a result. It rests on a polar vibration so soft, at 23 cm⁻¹, that a small error in the forces would change it by more than a fifth. As calculated, the static permittivity would be 99.6 along b, and from 18.0 to 47.8 in the plane of a and c, with a mean of 55.1. The polar vibrations' mean frequency, weighted by what each adds and taken over inverse squares, is only roughly 32 cm⁻¹.", "Optical vibrations at Γ, without the longitudinal shift, run from 23 to 1292 cm⁻¹, and number 177. The lowest one's kinetic energy is 78% Bi and 20% O, and the highest one's 74% B and 25% O. With the field that a long polar wave brings, the highest frequency in any direction is 1296 cm⁻¹."], "on_the_method": {"caveats": ["The static permittivity is too unsure to count as a result. It rests on a polar vibration so soft, at 23 cm⁻¹, that a small error in the forces would change it by more than a fifth."]}}, "run_times": {"this_calculation": ["Our DFT code, RPBE DFPT Γ-point phonons, permittivity and Born charges with their ground state (60 atoms, 12 k-points, further k-points of its own for the field's response): 6.8 min on 16 vCPUs (AMD EPYC).", "Our DFT code, RPBE DFPT Γ-point phonons with their ground state (60 atoms, 48 k-points): 24 min on 16 vCPUs (AMD EPYC).", "Together these used 8.2 vCPU-hours."]}}